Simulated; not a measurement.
{"formula": "Li3NdBi2", "space_group": "P-3m1", "property": "Bader charges", "method": {"name": "r²SCAN, with Bader's analysis of the density", "program": "our DFT code", "known_error": "In our tests on ten compounds of lanthanides with 4f in the core, our DFT code's charge on the lanthanide was 0.03 to 0.08 e higher than VASP's, and no other element's differed by more."}, "notes": ["A Bader charge is not an oxidation state: in a salt it's usually smaller, and in an alloy it also counts how the atoms share the space.", "Our own script averages the atoms' charges, and gives any maximum of the density on a bond between two like atoms of a non-metal or metalloid to those atoms.", "Electrons between the atoms, as in an electride, count as an atom's unless the density has a maximum there.", "The values leave out spin–orbit coupling.", "The remaining notes are on the crystal's structure and ground state.", "Nd is calculated as trivalent, with its 4f electrons held in the core, so their moment and levels are left out. Its PAW file is pslibrary's, regenerated with an added f projector that was set by agreement with VASP.", "The ground state's values with spin–orbit coupling are our DFT code's without it, plus the changes that VASP finds in r²SCAN, since our DFT code can't add it with our PAW files that hold 4f electrons in the core."], "caution": "The crystal's structure or ground state is in some doubt; see the notes after the results.", "values": {"mean_charges_e": {"Li": 0.86, "Nd": 1.56, "Bi": -2.07}, "mean_basin_volumes_Å3": {"Li": 4.0, "Nd": 23.3, "Bi": 53.5}}, "structure": {"cell": {"a": 4.688, "c": 7.48}, "sites": [["Li", "1a", 0, 0, 0], ["Li", "2d", "1/3", "2/3", 0.146], ["Nd", "1b", 0, 0, 0.5], ["Bi", "2d", "1/3", "2/3", 0.7537]], "relaxed_in": "r²SCAN", "starting_structure": "a measured one from the Crystallography Open Database"}, "ground_state": {"method": "r²SCAN", "program": "our DFT code", "energy_above_hull_meV_per_atom": 0, "magnetic_order_without_4f_moments": "none"}, "notes_on_the_results": {"notes": ["The remaining notes are on the crystal's structure and ground state.", "The ground state's bands, in r²SCAN, touch or overlap only slightly, and that functional can close a real gap.", "Spin–orbit coupling takes the ground state's density of states at the Fermi level from 0.03 to 0.09 per eV per atom."]}, "run_times": {"this_property": ["Our DFT code, r²SCAN single point with Bader charges (6 atoms, 756 k-points): 11 s on 4 vCPUs (AMD EPYC)."]}}